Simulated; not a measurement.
{"formula": "AgZn6Ga12", "space_group": "R-3", "property": "relaxed structure and formation energy", "method": {"name": "r²SCAN", "program": "dft", "known_error": "On alloys and other crystals with few anions or none in our tests, it missed measured formation enthalpies by 0.05 eV per atom and volumes by 1.5% on average. Its competing phases and elements may have used any of our builds. Put on one zero, their energies agreed within 0.13 meV per atom in nine of ten, but about one magnetic run in fifty ended in another state."}, "notes": ["A learned potential took the relaxation's first steps, and DFT finished it. No distortion of lower symmetry was looked for, except any that an order of spins or orbitals brings, so the crystal may be unstable against one.", "The hull is built from a list of measured and predicted phases of these elements, in the same method. Most of those were relaxed by a learned potential and then loosely by DFT, which in a few left the potential's cell as it was.", "In our tests the cohesive energies of 22 transition metals missed by 0.4 eV per atom on average, and a compound carries its elements' errors in proportion.", "The states at the Fermi level are averaged over about 0.1 eV.", "A label such as Ga1 counts that element's sites, in the structure's order.", "The formation energy is relative to fcc Ag, hcp Zn and α-Ga.", "Our list of phases has no other structure of this formula, so none was compared."], "structure": {"cell": {"a": 10.783, "c": 9.988}, "sites": [["Ag", "3a", 0, 0, 0], ["Zn", "18f", 0.0317, 0.1553, 0.6916], ["Ga", "18f", 0.0578, 0.2663, 0.4341], ["Ga", "18f", 0.071, 0.4684, 0.5986]], "relaxed_in": "r²SCAN", "before_relaxation": {"source": "a calculated one from the Alexandria database", "space_group": "R-3", "cell": {"a": 11.07, "c": 9.927}, "sites": [["Ag", "3a", 0, 0, 0], ["Zn", "18f", 0.0299, 0.1516, 0.6947], ["Ga", "18f", 0.0614, 0.2691, 0.4381], ["Ga", "18f", 0.0677, 0.4699, 0.6058]]}}, "values": {"formation_energy_eV_per_atom": 0.066, "energy_above_hull_meV_per_atom": 76, "cohesive_energy_eV_per_atom": 2.34, "band_gap_eV": 0.0, "states_at_fermi_level_per_eV_per_atom": 0.28, "unenhanced_sommerfeld_coefficient_mJ_per_K2_per_mol_of_atoms": 0.66, "density_g_per_cm3": 6.62, "volume_Å3_per_atom": 17.64, "magnetic_order": "none", "dimensions_of_bonding": 3, "is_polar": false, "nearest_neighbours_Å": {"Zn–Ga": 2.58, "Ag–Ga": 2.64}, "neighbours": {"Ag": "6 Ga at 2.64 Å", "Zn": "6 Ga at 2.58 to 2.79 Å and 2 Zn at 2.65 Å", "Ga1": "4 Zn at 2.58 to 2.79 Å and 5 Ga at 2.68 to 2.93 Å", "Ga2": "2 Zn at 2.61 and 2.66 Å, 1 Ag at 2.64 Å and 5 Ga at 2.68 to 2.89 Å"}, "shortest_distances_of_other_pairs_Å": {"Ag–Zn": 3.44}, "lowest_mixture_of_other_formulas": [{"formula": "Ga", "share_of_atoms": 0.632}, {"formula": "AgZn5", "space_group": "P-62m", "share_of_atoms": 0.316, "formation_energy_eV_per_atom": -0.032, "structure_is_from": "OQMD"}, {"formula": "Zn", "share_of_atoms": 0.053}], "energy_above_that_mixture_meV_per_atom": 76}, "notes_on_the_results": {"notes": ["No lower state came from starting with parallel spins."]}, "run_times": {"relaxation_and_ground_state": ["The learned potential PET-MAD, first guess at the structure, which DFT may not use (19 atoms): 9 s on 4 vCPUs (AMD EPYC).", "r²SCAN single point (19 atoms, 54 k-points, spin-polarised): 43 s on 4 vCPUs (Intel Xeon).", "r²SCAN single point, 4 runs (19 atoms): from 10 s (5×5×5 k-mesh, spin-polarised, light settings) to 16 s (275 k-points) on 16 vCPUs (Intel Xeon), summing to 54 s.", "r²SCAN relaxation, 2 runs (19 atoms): 30 s (275 k-points, 5 steps) and 39 s (128 k-points, 6 steps) on 16 vCPUs (Intel Xeon).", "r²SCAN single point with band energies (19 atoms, 162 k-points, bands at 138 k-points): 93 s on 16 vCPUs (Intel Xeon).", "Together these used 61 vCPU-minutes."]}}